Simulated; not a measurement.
{"material": "amorphous SiO₂/largely crystalline HfO₂ with an oxide layer of 50% Po and 50% Y, at 3.6×10¹⁴ cations/cm²", "family": "thinner and thicker dipole layers between amorphous silica and largely crystalline hafnia", "design": {"dopant": "Y", "codopant": "Po", "share": 50, "cations": 4}, "added_cations_1e14_per_cm2": {"Po": 1.81, "Y": 1.81}, "method": "Learned potentials made this structure. NEP89 quenched the two films, and PET-MAD relaxed them, and then, with every mass set to 25 u, melted the middle of the stack at 5000 K, held it at 3200 K for 4.5 ps, cooled it to 1400 K in 9 ps and then to 100 K, and relaxed it. r²SCAN at 500 eV (PAW, Γ point, dipole correction) then relaxed it for up to 12 steps, towards 0.12 eV/Å. Atoms tagged 0 stayed where the potentials put them, and those tagged 2 moved as one body. The undoped stacks' and crystalline oxides' values were calculated beforehand in the DFT code, with the same PAW files. A threshold shift is the vacuum step of a blank, which is the same stack with a layer of HfO₂, less this stack's. The blank's layer has as many cations as this one. What HSE06 adds to the blank is taken from a blank with eight. No cell was tested for whether bonds still join the silica to the hafnia.", "check_against_measurements": "At this dose the method failed its check. With La, Al and Y, mean shifts from the blank were 0.165 V off, where predicting no shift gives 0.166, though the three came out in the measured order. From the stack with no layer, which wasn't the check's zero, they were 0.05 V off. The measured values were interpolated or scaled from other doses, and the other elements and quantities are unchecked at this one. No measured shift was compared for Po. Measured with Y alone, in other stacks: −0.14 V for 0.1 nm of its oxide, and −0.22 V for 0.7 nm (Zheng et al., IEEE Transactions on Electron Devices, 2022).", "limits": "There is no silicon channel, gate metal or fixed charge, and the layer was put at the interface by hand. The potentials have no explicit long-range electrostatics. PET-MAD's energies favour large dipoles more than r²SCAN's do, so it probably exaggerates differences between layers. The slab's free faces can set its gap. The melt's height is fixed by an assumed volume for each oxide, which the added thickness mostly repeats.", "note": "This is one small glass. Its step scatters from glass to glass by 0.6 to 1.2 V, depending on the layer, so only the mean of many is a prediction. A state's shares are as the DFT code divides it among the atoms, and another division would give other shares.", "zero_of_the_shifts": "The blank only adds HfO₂ to HfO₂, which should shift nothing, yet its vacuum step lies 0.21 ± 0.05 V from that of the stack with no layer, for an unknown cause. So the zero of these shifts is unsure by about that much, and those from the blank were mostly more negative than the measured ones.", "threshold_shift_of_all_cells_V": {"mean": -0.517, "standard_error": 0.073, "cells": 127, "mean_from_the_stack_with_no_layer": -0.297}, "r2SCAN": {"vacuum_step_hafnia_less_silica_eV": 0.819, "slab_gap_eV": 1.166, "highest_filled_state_shares": {"O": 0.94, "Si": 0.0, "Hf": 0.05, "Y": 0.0, "Po": 0.0}, "lowest_empty_state_shares": {"O": 0.48, "Si": 0.07, "Hf": 0.0, "Y": 0.0, "Po": 0.45}, "threshold_shift_V": -2.415, "largest_force_left_eV_per_angstrom": 0.306, "dopants": {"Po": {"effective_coordination_number": 4.08, "oxygen_bond_angstrom": 2.134, "share_of_its_oxygens_on_Si": 0.78, "share_of_its_oxygens_on_Hf": 0.33}, "Y": {"effective_coordination_number": 5.0, "oxygen_bond_angstrom": 2.193, "share_of_its_oxygens_on_Si": 0.2, "share_of_its_oxygens_on_Hf": 0.9}}, "Si_O_Si_bridges": 41, "oxygens_on_one_Si": 14, "O_O_bonds": 0}, "structure_from_the_learned_potentials": {"cell_angstrom": [10.5, 10.5, 28.0], "elements": "O O Si O O O O O O Si Si O Si Si Si O O O Si O O O Si O O O Si Si O O Si O O O Si O Si O O Si O O O O O Si O Si O Si Si O O Si Si Si O O O O O Si O O O O Si Si O O O O Hf O O Hf Hf O O Hf O O O Hf O O O O O O O O O Hf O O O Hf Hf O O Hf O Hf O O Hf O Hf O Hf O O O Hf O Hf Hf O O O O O Hf Hf O Hf Hf Hf Hf O O O O O O Hf O O O O Hf O O O Y Po O O Po O O O Y O", "tags": "01111011100000101111101111100001011011100010001001100011011011101101010121122121111122211211222211222111122221212111122222112112111111221122222211111111111", "positions_angstrom": [[4.499, 5.243, 8.116], [1.778, 2.661, 10.003], [4.741, 0.934, 13.653], [3.99, 10.093, 16.882], [5.819, 5.58, 12.76], [5.368, 9.921, 7.946], [9.005, 3.708, 15.301], [8.845, 0.408, 10.184], [7.93, 6.144, 11.162], [0.792, 3.009, 8.766], [7.914, 2.068, 6.492], [8.447, 5.785, 8.625], [2.76, 0.124, 5.752], [0.438, 2.083, 5.982], [8.922, 6.565, 9.992], [2.792, 8.955, 5.338], [9.012, 6.294, 14.159], [8.948, 8.206, 9.888], [9.421, 4.782, 14.019], [10.474, 6.103, 10.449], [0.598, 9.578, 10.155], [0.823, 3.657, 5.597], [5.866, 8.756, 13.36], [5.811, 1.058, 9.934], [9.418, 9.383, 12.304], [7.594, 2.531, 10.995], [1.45, 2.086, 11.539], [3.788, 9.513, 8.139], [1.086, 4.467, 8.048], [6.609, 2.054, 5.487], [2.963, 7.455, 6.169], [5.526, 6.261, 10.214], [4.731, 3.863, 5.862], [5.277, 1.991, 12.379], [4.608, 5.042, 9.736], [4.02, 1.155, 5.333], [2.055, 4.155, 13.928], [8.747, 3.892, 12.861], [6.225, 8.029, 11.956], [8.201, 5.135, 7.168], [9.337, 1.757, 5.739], [6.716, 5.608, 6.599], [10.338, 1.906, 11.651], [8.079, 3.522, 7.196], [2.84, 0.066, 7.371], [6.01, 0.874, 8.362], [5.204, 3.623, 10.252], [5.057, 2.26, 6.02], [9.622, 5.495, 6.398], [9.096, 1.991, 10.583], [5.954, 2.33, 10.936], [3.342, 8.028, 7.646], [1.396, 0.926, 5.292], [5.08, 5.308, 6.587], [2.099, 9.692, 10.809], [6.395, 6.471, 11.592], [7.493, 1.018, 7.683], [2.164, 0.59, 11.608], [5.848, 1.198, 14.795], [1.676, 6.366, 6.186], [3.061, 5.283, 10.344], [8.758, 9.868, 13.784], [9.761, 2.932, 9.409], [4.261, 6.503, 5.789], [3.278, 9.595, 9.685], [2.404, 3.607, 15.377], [0.707, 5.04, 6.535], [9.524, 9.524, 10.685], [0.707, 1.94, 7.564], [2.008, 3.068, 12.679], [5.08, 1.998, 7.632], [2.179, 8.143, 11.495], [9.207, 4.768, 21.169], [5.746, 0.082, 18.857], [9.256, 7.54, 18.764], [3.956, 2.181, 22.275], [7.456, 2.182, 22.277], [7.626, 10.355, 16.997], [5.705, 6.13, 22.65], [2.35, 10.362, 15.689], [2.25, 10.164, 19.114], [1.765, 1.511, 16.855], [0.008, 7.203, 16.653], [9.312, 8.844, 17.126], [0.452, 8.904, 20.893], [9.208, 3.326, 22.699], [3.955, 8.904, 20.89], [7.575, 5.27, 17.102], [5.296, 7.785, 14.538], [3.96, 6.182, 20.691], [7.284, 2.657, 17.549], [8.849, 0.98, 13.936], [7.45, 8.902, 20.892], [9.2, 10.016, 21.177], [7.454, 6.184, 20.691], [9.201, 0.882, 22.649], [2.383, 4.95, 18.952], [0.489, 6.332, 18.449], [5.703, 10.02, 21.18], [7.46, 3.654, 20.883], [2.205, 3.323, 22.693], [0.63, 0.808, 18.512], [2.073, 2.246, 19.083], [4.818, 5.788, 14.509], [9.141, 5.025, 19.093], [0.456, 6.184, 20.69], [5.708, 4.77, 21.168], [5.704, 0.885, 22.656], [0.452, 7.427, 22.28], [9.279, 10.185, 19.013], [3.954, 7.428, 22.279], [3.263, 0.995, 14.289], [9.2, 8.572, 22.704], [5.684, 5.199, 19.058], [9.02, 3.883, 17.422], [2.153, 7.438, 18.433], [7.409, 6.567, 18.557], [0.454, 2.18, 22.273], [2.203, 6.128, 22.646], [3.958, 3.652, 20.881], [2.204, 0.881, 22.646], [0.452, 0.933, 20.69], [7.408, 7.909, 16.962], [7.755, 1.05, 18.569], [7.45, 7.428, 22.28], [4.222, 5.767, 16.652], [2.23, 3.458, 17.396], [2.203, 10.015, 21.174], [5.9, 9.257, 17.178], [3.847, 6.48, 18.544], [5.464, 7.814, 18.511], [4.151, 2.666, 17.656], [9.567, 2.15, 18.357], [0.492, 9.969, 16.963], [3.961, 0.933, 20.692], [2.203, 8.571, 22.702], [3.712, 0.956, 18.58], [0.454, 4.56, 17.265], [7.451, 0.934, 20.693], [0.456, 3.653, 20.879], [5.701, 8.575, 22.708], [2.207, 4.767, 21.168], [9.204, 6.13, 22.648], [5.706, 3.328, 22.694], [3.076, 5.388, 13.64], [0.424, 7.336, 14.574], [1.811, 6.833, 9.895], [4.845, 9.949, 12.977], [1.987, 8.781, 14.697], [7.48, 2.61, 14.103], [9.527, 9.058, 14.94], [5.89, 4.194, 14.984], [0.58, 4.909, 13.952], [5.688, 4.05, 17.126], [7.227, 9.42, 13.88]]}, "structure_after_r2SCAN": {"cell_angstrom": [10.5, 10.5, 28.0], "elements": "O O Si O O O O O O Si Si O Si Si Si O O O Si O O O Si O O O Si Si O O Si O O O Si O Si O O Si O O O O O Si O Si O Si Si O O Si Si Si O O O O O Si O O O O Si Si O O O O Hf O O Hf Hf O O Hf O O O Hf O O O O O O O O O Hf O O O Hf Hf O O Hf O Hf O O Hf O Hf O Hf O O O Hf O Hf Hf O O O O O Hf Hf O Hf Hf Hf Hf O O O O O O Hf O O O O Hf O O O Y Po O O Po O O O Y O", "tags": "01111011100000101111101111100001011011100010001001100011011011101101010121122121111122211211222211222111122221212111122222112112111111221122222211111111111", "positions_angstrom": [[4.499, 5.243, 8.116], [1.884, 2.609, 9.884], [5.141, 1.033, 13.549], [4.713, 10.37, 16.646], [5.988, 5.46, 12.603], [5.368, 9.921, 7.946], [9.85, 3.956, 15.2], [9.014, 0.446, 10.198], [8.104, 6.13, 11.127], [0.792, 3.009, 8.766], [7.914, 2.068, 6.492], [8.447, 5.785, 8.625], [2.76, 0.124, 5.752], [0.438, 2.083, 5.982], [9.03, 6.588, 9.925], [2.792, 8.955, 5.338], [9.51, 6.453, 13.914], [9.025, 8.22, 9.742], [9.815, 4.907, 13.846], [10.605, 6.145, 10.288], [0.698, 9.531, 10.09], [0.823, 3.657, 5.597], [6.132, 8.668, 13.391], [5.919, 1.102, 9.926], [9.484, 9.221, 12.178], [7.749, 2.585, 10.963], [1.645, 2.113, 11.455], [3.788, 9.513, 8.139], [1.086, 4.467, 8.048], [6.609, 2.054, 5.487], [2.963, 7.455, 6.169], [5.657, 6.322, 10.144], [4.731, 3.863, 5.862], [5.451, 2.072, 12.294], [4.723, 5.081, 9.732], [4.02, 1.155, 5.333], [2.458, 4.383, 13.508], [8.828, 3.93, 12.976], [6.482, 8.005, 11.952], [8.201, 5.135, 7.168], [9.337, 1.757, 5.739], [6.716, 5.608, 6.599], [10.536, 2.02, 11.653], [8.079, 3.522, 7.196], [2.84, 0.066, 7.371], [6.01, 0.874, 8.362], [5.372, 3.672, 10.176], [5.057, 2.26, 6.02], [9.622, 5.495, 6.398], [9.238, 2.019, 10.649], [6.134, 2.405, 10.894], [3.342, 8.028, 7.646], [1.396, 0.926, 5.292], [5.08, 5.308, 6.587], [2.154, 9.671, 10.828], [6.562, 6.452, 11.528], [7.493, 1.018, 7.683], [2.258, 0.58, 11.577], [6.299, 1.317, 14.642], [1.676, 6.366, 6.186], [3.171, 5.297, 10.328], [8.959, 9.827, 13.659], [9.812, 2.971, 9.435], [4.261, 6.503, 5.789], [3.325, 9.522, 9.692], [3.226, 4.082, 14.92], [0.707, 5.04, 6.535], [9.614, 9.497, 10.595], [0.707, 1.94, 7.564], [2.39, 3.123, 12.442], [5.08, 1.998, 7.632], [2.214, 8.142, 11.546], [10.012, 5.156, 20.906], [6.55, 0.428, 18.566], [10.071, 7.92, 18.541], [4.761, 2.569, 22.012], [8.261, 2.57, 22.014], [8.406, 10.742, 16.677], [6.51, 6.518, 22.387], [2.933, 10.539, 15.584], [2.989, 10.572, 18.828], [2.529, 1.942, 16.56], [0.747, 7.536, 16.386], [10.06, 9.185, 16.914], [1.257, 9.292, 20.63], [10.013, 3.714, 22.436], [4.76, 9.291, 20.627], [8.378, 5.602, 16.874], [5.473, 7.591, 14.406], [4.764, 6.57, 20.428], [8.077, 2.934, 17.09], [8.86, 0.927, 13.482], [8.255, 9.29, 20.629], [10.005, 10.404, 20.914], [8.258, 6.572, 20.428], [10.006, 1.27, 22.386], [3.121, 5.334, 18.752], [1.29, 6.694, 18.2], [6.508, 10.408, 20.916], [8.265, 4.041, 20.62], [3.01, 3.711, 22.43], [1.419, 1.285, 18.26], [2.904, 2.674, 18.77], [4.97, 5.614, 14.346], [9.965, 5.433, 18.829], [1.261, 6.572, 20.427], [6.513, 5.158, 20.905], [6.509, 1.273, 22.393], [1.257, 7.815, 22.016], [10.041, 10.569, 18.74], [4.759, 7.816, 22.016], [3.672, 1.196, 14.134], [10.004, 8.96, 22.441], [6.493, 5.603, 18.822], [9.883, 4.248, 17.189], [2.935, 7.832, 18.132], [8.226, 6.922, 18.322], [1.259, 2.568, 22.01], [3.008, 6.516, 22.383], [4.763, 4.04, 20.618], [3.009, 1.269, 22.383], [1.256, 1.321, 20.427], [8.193, 8.283, 16.796], [8.54, 1.381, 18.298], [8.255, 7.815, 22.018], [4.633, 5.686, 16.55], [3.142, 3.896, 17.08], [3.008, 10.403, 20.911], [6.654, 9.63, 16.89], [4.577, 6.829, 18.331], [6.152, 8.141, 18.133], [5.002, 2.952, 17.355], [10.284, 2.548, 18.191], [1.172, 10.411, 16.706], [4.766, 1.321, 20.429], [3.008, 8.959, 22.439], [4.499, 1.299, 18.314], [1.308, 4.914, 16.999], [8.256, 1.321, 20.43], [1.261, 4.041, 20.616], [6.506, 8.962, 22.445], [3.012, 5.155, 20.905], [10.009, 6.518, 22.385], [6.511, 3.716, 22.431], [3.336, 5.685, 13.092], [0.933, 7.57, 14.258], [1.966, 6.858, 9.913], [5.263, 9.983, 13.024], [2.479, 9.042, 14.476], [7.98, 2.647, 14.502], [10.027, 9.281, 14.727], [6.377, 4.214, 14.842], [0.949, 4.982, 13.493], [6.504, 4.417, 17.008], [7.501, 9.201, 14.088]]}, "run_times": ["melt and quench of 2 cells with the learned potential PET-MAD, 64 runs (155 atoms): 2,011 to 4,575 s each on 4 vCPUs (AMD EPYC, Intel Xeon).", "r²SCAN relaxation, 128 runs (155 atoms): 317 to 1,698 s each on 16 vCPUs (AMD EPYC, Intel Xeon).", "HSE06 single point, 4 runs (155 atoms): 602 to 861 s each on 16 vCPUs (AMD EPYC)."]}